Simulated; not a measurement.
{"material": "amorphous Hf₁O₁.₇₁N₀.₁₉ on 4H-SiC", "family": "amorphous insulators on GaN and silicon carbide", "design": {"channel": "4H-SiC", "host": "Hf", "guest": null, "share": 0.2, "nitrogen": 0.1}, "what": "one cell of amorphous Hf₁O₁.₇₁N₀.₁₉", "formula": "Hf34N6O59", "method": "Quenched from the melt with the learned potential PET-MAD, which also gave the vibrations, and relaxed with its cell in r²SCAN (our DFT code). The gap with vibrations is from one snapshot, so its difference from the gap at rest is noisy. A gap is at Γ. It passes over one filled level for every 20 anions, and up to as many empty ones that are spread over fewer than ten atoms. The optical permittivity is from r²SCAN in VASP.", "check_against_measurements": {"summary": "Barriers for holes were compared with 18 photoemission values from three groups, mostly of simple oxides on GaN. A change of insulator within one group's values was 0.63 eV off, against 1.03 eV for predicting no change, but among the metal oxides alone it was hardly better than predicting no change. Barriers for electrons failed the same check (1.6 eV off, no better than no change), and oxynitrides, the interface's own dipole and the other properties are unchecked.", "properties": {"barrier for holes": {"bar": "missed, with an error in a change of 0.63 eV, where 0.5 was allowed and predicting no change gives 1.03", "least_change_taken_as_resolved": "0.65 eV"}}, "failed": {"barrier for electrons": "an error in a change of 1.63 eV, against a bar of 0.50 and 1.60 for predicting no change"}}, "known_limit": "Against 12 measured cases on GaN and SiC, ten of this method's conduction edges were within about 0.8 eV, as often high as low. MgO's was about 3 eV too low, and that of an oxide of Al and Ti 1.5 eV too high. So a change in the barrier for electrons between insulators was no better than predicting none.", "caveats": ["By our own rule, a cell is partly crystallised if its cations' strongest Bragg peak is over half a perfect crystal's. Glassy ones have 0.15 to 0.4 of it, and some lie between.", "The hybrid's gaps of these glasses can miss those of real films by about 2 eV either way. Silica's is 9.9 eV against a measured 8.9 (Afanas'ev and Stesmans, 2000), and MgO's barriers on GaN are 2.3 eV for holes and 0.1 for electrons, against a measured 1.2 and 2.8 (Supardan and colleagues, 2019)."], "quench_ps": 13.8, "partly_crystallised": false, "density_g_cm3": 8.863, "optical_permittivity_zz": 4.248, "gap_ev": {"r2scan": 3.737, "hse06": 4.643, "dielectric_dependent_pbe0": 5.274, "dielectric_dependent_pbe0_with_vibrations": 4.903}, "cations": {"Hf": {"anions_around": 6.529, "median_bond_angstrom": 2.119}}, "largest_force_left_ev_angstrom": 0.057, "structure_from_learned_potential": {"lattice_angstrom": [[11.004, 0.0, 0.0], [0.0, 11.004, 0.0], [0.0, 0.0, 11.004]], "sites_fractional": [["Hf", 0.0256, 0.7499, 0.618], ["O", 0.6666, 0.5869, 0.1022], ["N", 0.7623, 0.071, 0.4222], ["O", 0.6813, 0.338, 0.6432], ["Hf", 0.1868, 0.5747, 0.0696], ["Hf", 0.4008, 0.9971, 0.3701], ["Hf", 0.3448, 0.4703, 0.5573], ["Hf", 0.5761, 0.6544, 0.4963], ["O", 0.5571, 0.5844, 0.3137], ["O", 0.6113, 0.7825, 0.6163], ["O", 0.6836, 0.7673, 0.36], ["Hf", 0.7662, 0.7702, 0.7275], ["O", 0.6894, 0.3735, 0.9264], ["O", 0.9152, 0.5233, 0.0096], ["O", 0.0908, 0.7397, 0.0927], ["Hf", 0.7142, 0.2472, 0.0623], ["Hf", 0.4848, 0.9001, 0.698], ["N", 0.2229, 0.9308, 0.3548], ["Hf", 0.3587, 0.1591, 0.6331], ["O", 0.1322, 0.8428, 0.826], ["O", 0.2368, 0.2138, 0.7679], ["O", 0.1136, 0.0082, 0.171], ["O", 0.6333, 0.8857, 0.8163], ["O", 0.9145, 0.3517, 0.7414], ["Hf", 0.0917, 0.8375, 0.2452], ["Hf", 0.1377, 0.0181, 0.7553], ["O", 0.7428, 0.5619, 0.7388], ["O", 0.5977, 0.1417, 0.1763], ["Hf", 0.7523, 0.9331, 0.9464], ["Hf", 0.267, 0.3712, 0.8535], ["Hf", 0.5698, 0.429, 0.7611], ["O", 0.4137, 0.4001, 0.3909], ["O", 0.5661, 0.571, 0.884], ["O", 0.0105, 0.1248, 0.6741], ["Hf", 0.9839, 0.0856, 0.0729], ["Hf", 0.7141, 0.4677, 0.2996], ["O", 0.7177, 0.5462, 0.4813], ["Hf", 0.2568, 0.6773, 0.8003], ["O", 0.3391, 0.1519, 0.2657], ["N", 0.9165, 0.365, 0.4449], ["Hf", 0.9887, 0.3828, 0.0924], ["O", 0.2526, 0.143, 0.492], ["O", 0.4028, 0.8788, 0.5201], ["O", 0.9157, 0.8632, 0.2857], ["O", 0.3177, 0.0006, 0.7216], ["Hf", 0.6837, 0.0007, 0.259], ["Hf", 0.8375, 0.4453, 0.608], ["O", 0.4432, 0.3643, 0.8972], ["O", 0.2083, 0.7056, 0.6216], ["N", 0.8569, 0.8277, 0.5648], ["O", 0.4376, 0.6612, 0.1342], ["O", 0.8745, 0.9114, 0.8036], ["Hf", 0.37, 0.5582, 0.2881], ["O", 0.7929, 0.737, 0.9258], ["O", 0.6955, 0.8754, 0.1141], ["Hf", 0.4879, 0.5049, 0.0339], ["Hf", 0.9081, 0.018, 0.5545], ["O", 0.5714, 0.3747, 0.1554], ["O", 0.9521, 0.5872, 0.5433], ["O", 0.5044, 0.5449, 0.631], ["O", 0.0799, 0.9263, 0.5997], ["N", 0.5157, 0.906, 0.2689], ["O", 0.3976, 0.7809, 0.7977], ["O", 0.8194, 0.3524, 0.1869], ["O", 0.4993, 0.1406, 0.4389], ["O", 0.2427, 0.6902, 0.2786], ["Hf", 0.5882, 0.7464, 0.1966], ["O", 0.5297, 0.0834, 0.6566], ["Hf", 0.9904, 0.7701, 0.925], ["Hf", 0.8577, 0.7373, 0.3968], ["O", 0.9418, 0.6882, 0.7616], ["Hf", 0.7547, 0.5569, 0.9388], ["N", 0.6708, 0.3026, 0.3794], ["Hf", 0.1626, 0.1157, 0.3268], ["O", 0.9988, 0.1054, 0.4152], ["O", 0.8714, 0.5799, 0.3003], ["O", 0.8231, 0.1076, 0.1714], ["Hf", 0.4965, 0.2643, 0.292], ["O", 0.2548, 0.4953, 0.7214], ["O", 0.7397, 0.1141, 0.9285], ["Hf", 0.2559, 0.7732, 0.4556], ["O", 0.3252, 0.5644, 0.9403], ["O", 0.036, 0.2276, 0.2112], ["O", 0.3292, 0.4578, 0.1462], ["O", 0.1148, 0.6271, 0.907], ["O", 0.0844, 0.4922, 0.2082], ["O", 0.9268, 0.9181, 0.0298], ["O", 0.1981, 0.4854, 0.4496], ["Hf", 0.8931, 0.1868, 0.8009], ["O", 0.7861, 0.1143, 0.6614], ["O", 0.9061, 0.2503, 0.9921], ["Hf", 0.0268, 0.5019, 0.3906], ["O", 0.1449, 0.3954, 0.9889], ["O", 0.0441, 0.095, 0.8991], ["Hf", 0.8658, 0.2193, 0.3367], ["O", 0.3884, 0.6384, 0.4643], ["O", 0.4257, 0.3299, 0.6518], ["Hf", 0.6547, 0.1793, 0.5397], ["O", 0.0653, 0.7364, 0.4181]]}, "structure_after_r2scan": {"lattice_angstrom": [[11.178, 0.046, -0.0], [0.046, 10.852, 0.071], [-0.0, 0.071, 10.962]], "sites_fractional": [["Hf", 0.0242, 0.7465, 0.6171], ["O", 0.6671, 0.5865, 0.098], ["N", 0.7646, 0.0716, 0.4249], ["O", 0.6795, 0.3413, 0.643], ["Hf", 0.1878, 0.5703, 0.0754], ["Hf", 0.4016, 0.9949, 0.3674], ["Hf", 0.3444, 0.4703, 0.5558], ["Hf", 0.5729, 0.6597, 0.4963], ["O", 0.5617, 0.5927, 0.3146], ["O", 0.6144, 0.7897, 0.6109], ["O", 0.6919, 0.7839, 0.3473], ["Hf", 0.7664, 0.7723, 0.7233], ["O", 0.6867, 0.3732, 0.9269], ["O", 0.9147, 0.5293, 0.0068], ["O", 0.0904, 0.7357, 0.0949], ["Hf", 0.7137, 0.2453, 0.0663], ["Hf", 0.4843, 0.8977, 0.6994], ["N", 0.2234, 0.9308, 0.3564], ["Hf", 0.3586, 0.1578, 0.6342], ["O", 0.1301, 0.8414, 0.8326], ["O", 0.2393, 0.2141, 0.7702], ["O", 0.1139, 0.0083, 0.1708], ["O", 0.6306, 0.8828, 0.8165], ["O", 0.9096, 0.3554, 0.7442], ["Hf", 0.0927, 0.8364, 0.245], ["Hf", 0.1374, 0.0188, 0.7571], ["O", 0.743, 0.567, 0.737], ["O", 0.6017, 0.14, 0.1817], ["Hf", 0.7517, 0.9327, 0.9412], ["Hf", 0.2678, 0.3706, 0.8583], ["Hf", 0.5672, 0.4275, 0.7599], ["O", 0.4145, 0.4023, 0.3905], ["O", 0.5653, 0.5719, 0.8801], ["O", 0.0102, 0.1279, 0.6766], ["Hf", 0.9815, 0.0813, 0.0736], ["Hf", 0.7151, 0.4704, 0.3006], ["O", 0.7195, 0.5583, 0.4801], ["Hf", 0.2548, 0.6789, 0.8034], ["O", 0.3392, 0.1534, 0.267], ["N", 0.9131, 0.3636, 0.4459], ["Hf", 0.9859, 0.3834, 0.0911], ["O", 0.2532, 0.1465, 0.4929], ["O", 0.4034, 0.8733, 0.5195], ["O", 0.9192, 0.8662, 0.2832], ["O", 0.316, 0.9978, 0.7214], ["Hf", 0.69, 0.9916, 0.265], ["Hf", 0.8338, 0.4468, 0.6074], ["O", 0.4427, 0.3622, 0.8981], ["O", 0.2062, 0.7063, 0.6236], ["N", 0.859, 0.8266, 0.562], ["O", 0.4415, 0.6611, 0.1299], ["O", 0.868, 0.9194, 0.7938], ["Hf", 0.3776, 0.5624, 0.2837], ["O", 0.7939, 0.7378, 0.9218], ["O", 0.6944, 0.8784, 0.1093], ["Hf", 0.4892, 0.5034, 0.0297], ["Hf", 0.9084, 0.019, 0.5594], ["O", 0.5705, 0.3758, 0.1556], ["O", 0.9497, 0.5861, 0.5414], ["O", 0.5061, 0.5467, 0.6272], ["O", 0.0772, 0.9256, 0.6043], ["N", 0.5138, 0.9049, 0.2643], ["O", 0.3976, 0.7767, 0.7984], ["O", 0.8178, 0.353, 0.1864], ["O", 0.5017, 0.1356, 0.4377], ["O", 0.2433, 0.6869, 0.2751], ["Hf", 0.5893, 0.7485, 0.1895], ["O", 0.5278, 0.0818, 0.659], ["Hf", 0.9897, 0.7598, 0.9291], ["Hf", 0.8579, 0.7377, 0.394], ["O", 0.9428, 0.6875, 0.7623], ["Hf", 0.7538, 0.5561, 0.9359], ["N", 0.6678, 0.3065, 0.3821], ["Hf", 0.1633, 0.1168, 0.3286], ["O", 0.0007, 0.1038, 0.4169], ["O", 0.8721, 0.5796, 0.2985], ["O", 0.8227, 0.1036, 0.1739], ["Hf", 0.4969, 0.2638, 0.2922], ["O", 0.2619, 0.4959, 0.725], ["O", 0.7415, 0.1161, 0.9293], ["Hf", 0.2542, 0.7708, 0.4568], ["O", 0.3243, 0.5632, 0.9442], ["O", 0.0315, 0.2269, 0.2118], ["O", 0.3307, 0.4556, 0.1493], ["O", 0.1166, 0.6208, 0.9098], ["O", 0.0817, 0.4879, 0.2102], ["O", 0.9255, 0.9149, 0.025], ["O", 0.1923, 0.4807, 0.4604], ["Hf", 0.8925, 0.1868, 0.8025], ["O", 0.787, 0.1218, 0.6603], ["O", 0.9046, 0.2501, 0.9934], ["Hf", 0.0267, 0.4989, 0.3925], ["O", 0.1439, 0.3919, 0.9929], ["O", 0.0444, 0.0951, 0.9011], ["Hf", 0.8681, 0.2167, 0.3369], ["O", 0.3869, 0.6375, 0.4615], ["O", 0.4279, 0.329, 0.6515], ["Hf", 0.6533, 0.1801, 0.5392], ["O", 0.0667, 0.7338, 0.4163]]}, "run_times": ["r²SCAN and HSE06 on the channel's crystal in our DFT code (8 atoms): 8 s on 16 vCPUs (Intel Xeon).", "melt, quench and vibrations of the glass with PET-MAD, 6 runs (99 atoms): 1,754 to 2,446 s each on 4 vCPUs (AMD EPYC).", "r²SCAN relaxation of the glass in our DFT code, 6 runs (99 atoms): 129 to 827 s each on 16 vCPUs (AMD EPYC, Intel Xeon).", "levels of the glass in our DFT code, once with HSE06 and twice with dielectric-dependent PBE0, 6 runs (99 atoms): 423 to 873 s each on 16 vCPUs (AMD EPYC, Intel Xeon).", "melt and quench of the insulator on the channel with PET-MAD, 10 runs (275 atoms): 788 to 2,543 s each on 16 vCPUs (AMD EPYC, Intel Xeon).", "r²SCAN relaxation of the stack in our DFT code, 10 runs (371 atoms): 254 to 537 s each on 16 vCPUs (AMD EPYC, Intel Xeon)."]}